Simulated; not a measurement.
{"formula": "Li2ZnGeO4", "space_group": "Pmn2_1", "property": "lattice thermal conductivity", "of": {"temperature_K": 600}, "method": {"name": "the phonons' Boltzmann equation with three-phonon, four-phonon and isotope scattering, and wave-like tunnelling between branches, on forces from r²SCAN", "program": "The DFT code, phono3py 4.13 and FourPhonon 1.3, with our own scripts for the force constants", "known_error": "In our test of r²SCAN near 300 K on 44 crystals that are bonded in three dimensions, it lay typically 13% above single crystals' measured values and 50% above polycrystals', and one in ten was off by a factor of 2."}, "notes": ["The crystal is taken as perfectly ordered, and any mixing of its elements on one kind of site, as in a solid solution, would usually lower the conductivity, and greatly if their masses differ widely.", "The conductivity is a mean over directions, for the perfect lattice as it is at 0 K, whether or not that survives to this temperature.", "The force constants were fitted to the forces in 86 randomly displaced supercells, with Born charges found by perturbation theory with r²SCAN.", "The strongest bonds set the cubic forces' share, which says little of a loosely held atom.", "The carriers' medians are weighted by the heat that each mode carries, and that of the free path needn't be the product of the other two. These medians follow whichever modes still carry the heat, so more scattering can raise them.", "The carriers' speed along a direction is only its part that way, and the figures that name no direction are of the mean.", "Branches are counted from the lowest at each wavevector.", "The phonons' mesh has 441 wavevectors, and a listed mode's share of the heat is that of all its equivalent wavevectors together. The modes nearest Γ also stand for the longer waves that the mesh misses, so their shares, and those of the lowest frequencies, depend on the mesh.", "Tunnelling between branches is in the conductivity, and is left out of the shares of the heat and of the medians.", "An element's sites are numbered in the order in which the structure lists them.", "Wavevectors q are in the reciprocal axes of the conventional cell.", "The remaining notes are on the crystal's structure and ground state.", "The gap in r²SCAN is typically 20 to 30% too narrow, by our tests."], "values": {"conductivity_W_per_m_K": 7.6, "conductivity_by_axis_W_per_m_K": {"a": 10, "b": 4.9, "c": 7.6}, "isotopically_pure_conductivity_W_per_m_K": 7.7, "conductivity_in_100_nm_grains_W_per_m_K": 5.4, "conductivity_by_axis_within_one_100_nm_grain_W_per_m_K": {"a": 7.8, "b": 3.2, "c": 5.0}, "frequency_below_which_heat_is_carried_in_100_nm_grains_cm-1": {"50%": 88, "90%": 241}, "percent_of_heat_by_the_lowest_three_branches_in_100_nm_grains": 64, "lattice_thermal_diffusivity_mm2_per_s": 2.1, "isochoric_heat_capacity_MJ_per_m3_K": 3.53, "heat_carriers": {"median_free_path_nm": 29, "median_speed_km_per_s": 3.0, "median_lifetime_ps": 9.1, "percent_of_heat_capacity_that_carries_half_the_heat": 1.0}, "heat_carriers_along_the_best_direction": {"median_speed_km_per_s": 2.5, "median_lifetime_ps": 6.9, "percent_of_heat_capacity_that_carries_half_the_heat": 1.2}, "heat_carriers_along_the_worst_direction": {"median_speed_km_per_s": 2.2, "median_lifetime_ps": 12, "percent_of_heat_capacity_that_carries_half_the_heat": 0.26}, "frequency_below_which_heat_is_carried_cm-1": {"50%": 72, "90%": 181}, "percent_of_heat_by_frequency_cm-1": {"0 to 50": 29, "50 to 100": 42, "100 to 150": 16, "150 to 200": 5, "200 to 250": 2, "250 to 300": 2, "over 300": 5}, "percent_of_heat_by_branch": {"1": 30, "2": 27, "3": 17, "4": 3, "5": 5, "6": 5, "7 to 48": 13}, "modes_that_carry_the_most_heat": [{"branch": 1, "at": "q = (0, 0, 1/9)", "equivalent_wavevectors": 2, "frequency_cm-1": 22, "speed_km_per_s": 3.0, "lifetime_ps": 140, "percent_of_heat": 3.3}, {"branch": 3, "at": "q = (1/7, 0, 0)", "equivalent_wavevectors": 2, "frequency_cm-1": 53, "speed_km_per_s": 6.7, "lifetime_ps": 19, "percent_of_heat": 2.4}, {"branch": 2, "at": "q = (1/7, 1/7, 1/9)", "equivalent_wavevectors": 8, "frequency_cm-1": 47, "speed_km_per_s": 3.4, "lifetime_ps": 21, "percent_of_heat": 2.1}, {"branch": 1, "at": "q = (1/7, 0, 1/9)", "equivalent_wavevectors": 4, "frequency_cm-1": 33, "speed_km_per_s": 3.2, "lifetime_ps": 43, "percent_of_heat": 2.1}, {"branch": 3, "at": "q = (1/7, 0, 1/9)", "equivalent_wavevectors": 4, "frequency_cm-1": 65, "speed_km_per_s": 6.1, "lifetime_ps": 11, "percent_of_heat": 2.0}, {"branch": 2, "at": "q = (0, 0, 1/9)", "equivalent_wavevectors": 2, "frequency_cm-1": 23, "speed_km_per_s": 3.1, "lifetime_ps": 82, "percent_of_heat": 2.0}, {"branch": 3, "at": "q = (1/7, 1/7, 1/9)", "equivalent_wavevectors": 8, "frequency_cm-1": 79, "speed_km_per_s": 5.3, "lifetime_ps": 7.7, "percent_of_heat": 1.9}, {"branch": 1, "at": "q = (0, 1/7, 1/9)", "equivalent_wavevectors": 4, "frequency_cm-1": 35, "speed_km_per_s": 3.0, "lifetime_ps": 41, "percent_of_heat": 1.8}], "heat_capacity_weighted_anharmonic_linewidth_percent_of_frequency": 2.6, "cubic_forces_at_classical_thermal_displacements_percent_of_harmonic": 26, "four_phonon_percent_of_heat_carrying_phonons_scattering": 10, "tunnelling_percent_of_conductivity": 6}, "structure": {"cell": {"a": 6.229, "b": 5.466, "c": 5.024}, "sites": [["Li", "4b", 0.2491, 0.1663, 0], ["Zn", "2a", 0, 0.3329, 0.4984], ["Ge", "2a", 0, 0.6701, 0.9941], ["O", "2a", 0, 0.3643, 0.1062], ["O", "2a", 0, 0.6699, 0.6437], ["O", "4b", 0.2307, 0.8248, 0.1091]], "relaxed_in": "r²SCAN", "starting_structure": "a calculated one from the Materials Cloud three-dimensional crystals database, as copied in the data set Massive Atomic Diversity"}, "ground_state": {"method": "r²SCAN", "program": "dft", "energy_above_hull_meV_per_atom": 0, "magnetic_order": "none"}, "notes_on_the_results": {"notes": ["The conductivity would be 11% higher without four-phonon scattering, and 1% lower in the relaxation-time approximation.", "Our own correction for the longest sound waves, which phono3py's mesh samples poorly, gives 13% of the conductivity.", "The grains' walls are taken to scatter every phonon. The conductivity in grains includes 0.44 W/(m K) of tunnelling, which was calculated again with the walls' scattering added to the modes' widths. The values by axis within one grain include tunnelling.", "Tunnelling isn't calculated again for the mean values without four-phonon scattering and with one isotope of each element, but is held at 0.43 W/(m K).", "By the fitted force constants, the lowest optical mode at Γ is 96 cm⁻¹, moving the atoms mostly along a, with 55% of its kinetic energy on Zn, 29% on Ge and 16% on O (16% on O3); and the lowest mode of the waves that double the cell, at q = (0, 1/2, 0), is 68 cm⁻¹, moving the atoms mostly along a, with 39% of its kinetic energy on Zn, 34% on Ge and 25% on O (15% on O3). A mode can be low because its atoms are heavy, so these shares needn't show which atom is held most loosely.", "A separate calculation of its harmonic spectrum, by frozen waves, found no imaginary mode at its own wavevectors."]}, "run_times": {"this_property": ["Drawing of randomly displaced supercells: 2 s on 4 vCPUs (AMD EPYC).", "r²SCAN single point, 34 runs: from 11 s (64 atoms, 3 k-points) to 23 s (64 atoms, 6 k-points) on 4 vCPUs (AMD EPYC), summing to 9.9 min.", "r²SCAN single point, 56 runs: from 6 s (80 atoms, 4 k-points) to 13 s (64 atoms, 16 k-points) on 16 vCPUs, summing to 8.5 min.", "r²SCAN DFPT permittivity and Born charges with their ground state (16 atoms, 54 k-points, further k-points of its own for the field's response): 14 s on 16 vCPUs (AMD EPYC).", "phono3py and FourPhonon, phonon Boltzmann transport with three-phonon scattering and randomly sampled four-phonon processes, after a fit of force constants to given forces (16 atoms, 441 three-phonon q-points): 3.0 min on 16 vCPUs (Intel Xeon).", "Together these used 3.8 vCPU-hours."]}}